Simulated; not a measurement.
{"formula": "Mg2ZnS3", "space_group": "Cc", "property": "relaxed structure and formation energy", "method": {"name": "r²SCAN", "program": "dft", "known_error": "On compounds other than oxides and halides in our tests, it missed measured formation enthalpies by 0.06 eV per atom and volumes by 1.6% on average. Its competing phases and elements may have used any of our builds. Put on one zero, their energies agreed within 0.13 meV per atom in nine of ten, but about one magnetic run in fifty ended in another state."}, "notes": ["A learned potential took the relaxation's first steps, and DFT finished it. No distortion of lower symmetry was looked for, except any that an order of spins or orbitals brings, so the crystal may be unstable against one.", "The hull is built from a list of measured and predicted phases of these elements, in the same method. Most of those were relaxed by a learned potential and then loosely by DFT, which in a few left the potential's cell as it was.", "A label such as Mg1 counts that element's sites, in the structure's order.", "The formation energy is relative to hcp Mg, hcp Zn and orthorhombic S₈.", "The gap in r²SCAN is typically 20 to 30% too narrow, by our tests."], "structure": {"cell": {"a": 6.821, "b": 11.833, "c": 6.811, "beta": 109.32}, "sites": [["Mg", "4a", 0, 0.0836, 0], ["Mg", "4a", 0.001, 0.2529, 0.5003], ["Zn", "4a", 0.0017, 0.4187, 0.0016], ["S", "4a", 0.3662, 0.4156, 0.1202], ["S", "4a", 0.3795, 0.2439, 0.6211], ["S", "4a", 0.3816, 0.0777, 0.1346]], "relaxed_in": "r²SCAN", "before_relaxation": {"source": "a calculated one from the Alexandria database", "space_group": "Cc", "cell": {"a": 6.871, "b": 11.925, "c": 6.865, "beta": 109.36}, "sites": [["Mg", "4a", 0, 0.0835, 0], ["Mg", "4a", 0.001, 0.2528, 0.4999], ["Zn", "4a", 0.002, 0.4184, 0.0013], ["S", "4a", 0.3675, 0.4155, 0.1206], ["S", "4a", 0.3794, 0.2445, 0.6211], ["S", "4a", 0.3815, 0.078, 0.1336]]}}, "values": {"formation_energy_eV_per_atom": -1.414, "energy_above_hull_meV_per_atom": 31, "cohesive_energy_eV_per_atom": 3.71, "band_gap_eV": 3.6, "gap_is_direct": true, "least_direct_gap_eV": 3.6, "density_g_per_cm3": 2.69, "volume_Å3_per_atom": 21.62, "magnetic_order": "none", "dimensions_of_bonding": 3, "is_polar": true, "nearest_neighbours_Å": {"Zn–S": 2.35, "Mg–S": 2.44}, "neighbours": {"Mg1": "4 S (3 at 2.44 and 1 at 2.46 Å) [MgS₄ tetrahedron]", "Mg2": "4 S (2 at 2.44 and 2 at 2.45 Å) [MgS₄ tetrahedron]", "Zn": "4 S (3 at 2.35 and 1 at 2.36 Å) [ZnS₄ tetrahedron]", "S1": "1 Zn at 2.35 Å and 3 Mg (2 at 2.44 and 1 at 2.45 Å)", "S2": "1 Zn at 2.35 Å and 3 Mg at 2.44 Å", "S3": "2 Zn at 2.35 and 2.36 Å and 2 Mg at 2.45 and 2.46 Å"}, "shortest_distances_of_other_pairs_Å": {"Mg–Zn": 3.89, "Zn–Zn": 3.91, "Mg–Mg": 3.92}, "lowest_mixture_of_other_formulas": [{"formula": "MgS", "space_group": "Fm-3m", "share_of_atoms": 0.667, "formation_energy_eV_per_atom": -1.677, "structure_is_from": "the Materials Project"}, {"formula": "ZnS", "space_group": "F-43m", "share_of_atoms": 0.333, "formation_energy_eV_per_atom": -0.982, "structure_is_from": "the Materials Project"}], "energy_above_that_mixture_meV_per_atom": 31}, "notes_on_the_results": {"notes": ["Through its 4 S, each Mg shares corners with 7 Mg (Mg–S–Mg 106 to 109°) and 5 Zn. Through its 4 S, Zn shares corners with 10 Mg and 2 Zn (Zn–S–Zn 112°).", "Learned potentials relaxed some other structures of this formula and put them higher, and DFT didn't calculate them. The nearest is in space group Pnma, and is estimated to lie about 135 meV per atom higher.", "The relaxed crystal is itself among the listed phases, one from Alexandria.", "No moments survive from a start with parallel spins.", "The band gap is direct, at Γ."]}, "run_times": {"relaxation_and_ground_state": ["The learned potential PET-MAD, first guess at the structure, which DFT may not use (12 atoms): 10 s on 4 vCPUs (Intel Xeon).", "r²SCAN single point, 2 runs (12 atoms): 14 s (36 k-points, spin-polarised) and 21 s (180 k-points) on 4 vCPUs (AMD EPYC).", "r²SCAN relaxation (12 atoms, 36 k-points, 3 steps): 13 s on 4 vCPUs (AMD EPYC).", "r²SCAN single point with band energies (12 atoms, 36 k-points, bands at 68 k-points): 7 s on 16 vCPUs (AMD EPYC).", "r²SCAN single point with band energies (12 atoms, 36 k-points, bands at 5 k-points): 12 s on 4 vCPUs (AMD EPYC).", "Together these used 6.5 vCPU-minutes."]}}